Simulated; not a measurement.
{"formula": "Y3Ir2", "space_group": "R-3c", "property": "orbital make-up of the electronic states", "method": {"name": "r²SCAN, with Löwdin's projections of the states", "program": "our DFT code", "known_error": "In our tests on 61 crystals, our DFT code and VASP agreed within 0.05 eV on a centre and 1 point on a share nine times in ten, but another choice of orbitals often changes a share by 10 to 60% of itself, and typically moves a centre by 0.1 eV, or by 0.3 for an early metal's d and 0.7 for a metal's p."}, "notes": ["Our DFT code projects the states on free atoms' orbitals, made orthogonal by Löwdin's method, and our own script averages over energy, so counts and shares are approximate.", "A shell's centre is the mean energy of the middle 80% of its filled states, over all its element's atoms, and its marks are the means around their 10% and 90% points. Its count includes its share of the bonds, so a formally empty shell has one too.", "Energies are from the Fermi level, and states are counted down to −12 eV, or −17 for Y 4d. A shell may have gaps between its marks, so its centre is a mean and needn't be a level. Weight in a distant band can pull a mark far out, and the centre too.", "Densities of states are of both spins, and are converged to about 5%, except beside narrow peaks and in dips. Those at the Fermi level are averaged over about 0.1 eV, so beside a steep edge they take in its tail.", "The rest of the states lies in shells that aren't named, such as most elements' outer s, or in no orbital, as between the atoms. Most metals' empty p shells aren't projected on, so their neighbours' counts and shares take in part of that weight.", "The d shell of Y is wide enough to take in part of the neighbours' states, so its weight in the filled states and at the Fermi level can be too high.", "These states are calculated without spin–orbit coupling, which would split Ir 5d."], "caution": "The crystal's structure or ground state is in some doubt; see the notes after the results.", "values": {"filled_shells": {"Y 4d": {"electrons_per_atom": 1.9, "centre_eV": -2.27, "lower_mark_eV": -3.7, "upper_mark_eV": -0.4}, "Ir 5d": {"electrons_per_atom": 8.2, "centre_eV": -2.47, "lower_mark_eV": -3.5, "upper_mark_eV": -1.6}}, "states_at_the_fermi_level_per_eV_per_atom": 0.5, "mean_states_per_eV_per_atom_in_ranges_from_the_fermi_level": {"−1.5 to 0 eV": 0.45, "−0.3 to 0 eV": 0.47, "0 to 0.3 eV": 0.44, "0 to 1.5 eV": 0.7}, "shares_at_the_fermi_level_percent": {"Y 4d": 56, "Ir 5d": 13, "the rest": 31}, "states_at_the_fermi_level_per_eV_per_atom_of_its_element": {"Y 4d": 0.47, "Ir 5d": 0.16}}, "structure": {"cell": {"a": 6.905, "c": 18.78}, "sites": [["Y", "18e", 0.3464, 0, 0.25], ["Ir", "12c", 0, 0, 0.172]], "relaxed_in": "r²SCAN", "starting_structure": "a guess, made by putting other elements into a known structure and scaling its cell"}, "ground_state": {"method": "r²SCAN", "program": "our DFT code", "energy_above_hull_meV_per_atom": 113, "magnetic_order": "none"}, "notes_on_the_results": {"notes": ["Within 1.5 eV of the Fermi level the density of states, per eV and atom and averaged over about 0.1 eV, is highest (1.37) at the lower end of that range. Within 1.5 eV of the Fermi level it is lowest (0.22) at −0.95 eV.", "The remaining notes are on the crystal's structure and ground state.", "Another structure of this formula, one built by analogy with a form of La₃Ir₂, in space group R-3, lies 93 meV per atom below the crystal.", "Another structure of this formula, one from the Materials Project in space group I4/mcm, lies 91 meV per atom below the crystal."]}, "run_times": {"this_property": ["Our DFT code, r²SCAN single point with density of states (10 atoms, 6×6×6 k-mesh, 12×12×12 k-mesh for the density of states): 37 s on 16 vCPUs (Intel Xeon)."]}}